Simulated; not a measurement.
{"formula": "HfN", "space_group": "Fm-3m", "property": "dilute substitutional solute", "of": {"solute": "Cu"}, "method": {"name": "r²SCAN supercell, relaxed in a fixed cell and corrected for its strain", "program": "dft", "known_error": "In pure non-magnetic metals, plain r²SCAN missed 22 measured heats of solution by 0.13 eV on average and up to 0.5, 32 changes of volume by 0.6 Å³ and up to 3.8, with transition metals' the worst, and 18 bindings with a vacancy by 0.07 eV and up to 0.2, and all three heats at saturation were 0.3 to 0.7 eV too high; no compound was checked."}, "notes": ["One atom of Cu took the place of one of Hf or N in a supercell of 54 atoms that repeats every 9.6 Å, and the atoms were relaxed in the fixed cell. Each of two unlike sites was calculated.", "No site between the atoms was calculated. Each relaxation kept its starting symmetry, so a lower form with less would have been missed. Zero-point motion and the entropy of vibrations are left out.", "The values leave out spin–orbit coupling.", "The remaining notes are on the crystal's structure and ground state.", "A real form can lie above another if it is made at high pressure or temperature. DFT can also misrank two forms, as r²SCAN puts rutile above anatase, and hcp Co above bcc."], "caution": "The crystal's structure or ground state is in some doubt; see the notes after the results.", "structure": {"cell": {"a": 4.525}, "sites": [["Hf", "4a", 0, 0, 0], ["N", "4b", 0.5, 0.5, 0.5]], "relaxed_in": "r²SCAN", "starting_structure": "a measured one from the Crystallography Open Database"}, "values": {"replaces": "Hf", "heat_of_solution_from_its_element_eV": 2.16, "chemical_potential_of_the_replaced_atom_for_that_heat_from_its_element_eV": -1.16, "heat_of_solution_at_saturation_eV": 2.16, "change_of_volume_Å3_per_solute_atom": -1.2}, "ground_state": {"method": "r²SCAN", "program": "dft", "energy_above_hull_meV_per_atom": 39, "magnetic_order": "none"}, "notes_on_the_results": {"notes": ["Its heat of solution on Hf is 2.16 eV, counted from fcc Cu (space group Fm-3m). That is for the growth of the host that favours the solute most, with a chemical potential, counted from the element at 0 K, of −1.16 eV for Hf, in equilibrium with solid Hf₁₁N₁₂ from OQMD. It would be 2.67 eV on N, in the growth that favours each. So those differences aren't site preferences. In a growth in which the host is poorest in Hf, the Cu prefers the site of Hf to that of N by 1.14 eV. In a growth in which the host is poorest in N, the Cu prefers the site of N to that of Hf by 0.12 eV. None of the compounds of Cu that were calculated would form first in that growth, so the heat at saturation is the same. The higher that is, the less dissolves.", "Relaxing moves the nearest atoms: 6 N by 0.06 Å outwards on average. By the cell's stress and the host's bulk modulus, each atom of Cu would shrink the crystal by 1.2 Å³, or 11% of a mean atom's volume. The Cu has next to no moment.", "The remaining notes are on the crystal's structure and ground state.", "The crystal lies 39 meV per atom above another structure of this formula, one from OQMD in space group P6_3/mmc."]}, "run_times": {"this_property": ["Choice of a supercell: 3 s on 16 vCPUs (AMD EPYC).", "r²SCAN single point, 3 runs (2 atoms, 18×18×18 k-mesh): 5 to 7 s each on 4 vCPUs (AMD EPYC), summing to 17 s.", "r²SCAN single point, 4 runs (54 atoms): from 17 s (3×3×3 k-mesh, spin-polarised) to 34 s (6×6×6 k-mesh) on 16 vCPUs (AMD EPYC), summing to 1.7 min.", "r²SCAN relaxation in a fixed cell, 4 runs (54 atoms, 3×3×3 k-mesh): from 16 s (4 steps) to 20 s (6 steps) on 16 vCPUs (AMD EPYC), summing to 70 s.", "Together these used 48 vCPU-minutes.", "Its runs, timed or not, include those on the perfect crystal, but not any shared ones behind its elements' energies and its competing phases."]}}